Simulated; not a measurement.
{"formula": "PdGeF6", "space_group": "R-3", "property": "phonon spectrum", "method": {"name": "harmonic phonons by finite displacements in r²SCAN", "program": "The DFT code for the forces and phonopy 4.13 for the interpolation, with our own scripts for the force constants and sums", "known_error": "In our tests of r²SCAN on magnetic insulators, mostly with a U, the highest optical frequency at Γ, without any longitudinal shift, was typically 1% from the measured one and at worst 35% (17 crystals), and the entropy, which lacks the spins' part, up to 22% too low (4)."}, "notes": ["The force constants are from frozen waves at 4 distinct wavevectors, on a superlattice that is at least 10 Å across.", "The LO–TO splitting is from Born charges and ε∞ found by perturbation theory with PBEsol+U, on the crystal as relaxed in PBEsol+U, with a U of 3.5 eV on Pd, so the longitudinal modes and the highest frequency are less sure than the rest.", "The optical frequencies at Γ are without the shift of the longitudinal modes.", "The sums over the modes are given whether or not the crystal survives to each temperature, and leave out anharmonicity, thermal expansion and the spins' part.", "An instability between the calculated wavevectors could be missed, as could a weak one to a uniform strain.", "The Debye temperature is that of a Debye spectrum with the same mean frequency, and can lie far from the usual one, which rests on the sound waves.", "The dispersion's lines are in the reciprocal axes of the conventional cell, and run from Γ up to the wave that doubles the primitive cell. A point with * is interpolated, which is least sure for the lowest branches, and can make a real mode imaginary. At ζ = 0 the longitudinal modes have their shift for that direction.", "Wavevectors q are in the reciprocal axes of the conventional cell.", "The remaining notes are on the crystal's structure and ground state.", "r²SCAN can choose the wrong magnetic order, or give one to a crystal that really has none."], "caution": "The crystal's structure or ground state is in some doubt; see the notes after the results.", "structure": {"cell": {"a": 5.009, "c": 13.786}, "sites": [["Pd", "3a", 0, 0, 0], ["Ge", "3b", 0, 0, 0.5], ["F", "18f", -0.0012, 0.2935, 0.5754]], "relaxed_in": "r²SCAN", "starting_structure": "a calculated one, made by putting other elements into a structure from the Materials Project or the Crystallography Open Database and relaxing it with the learned potential PET-OMat"}, "values": {"has_imaginary_modes": false, "highest_frequency_cm-1": 673, "optical_frequencies_at_gamma_cm-1": [138, 138, 166, 170, 170, 221, 221, 221, 284, 317, 333, 343, 343, 363, 363, 478, 478, 577, 579, 579, 639], "highest_longitudinal_frequency_at_gamma_cm-1": 671, "frequencies_at_zone_boundary_cm-1": {"q = (0, 1/2, 1)": [68, 69, 94, 111, 131, 153, 165, 170, 189, 229, 240, 289, 295, 333, 341, 347, 376, 401, 478, 554, 579, 582, 588, 629], "q = (1/2, 0, 1/2)": [81, 96, 106, 108, 118, 136, 167, 187, 213, 228, 254, 277, 309, 311, 352, 357, 365, 383, 474, 478, 581, 585, 634, 658], "q = (0, 0, 3/2)": [94, 94, 105, 105, 113, 138, 180, 180, 217, 217, 239, 300, 332, 340, 349, 349, 353, 353, 474, 474, 584, 584, 635, 673]}, "dispersion_cm-1": {"(ζ, 0, 0)": {"ζ = 0": [0, 0, 0, 138, 138, 166, 170, 181, 221, 221, 232, 284, 317, 333, 343, 343, 363, 397, 478, 478, 577, 579, 639, 658], "ζ = 3/8*": [59, 84, 97, 115, 118, 147, 170, 180, 218, 224, 243, 282, 308, 317, 345, 358, 363, 392, 478, 483, 580, 584, 635, 651], "ζ = 3/4*": [61, 88, 104, 115, 130, 146, 160, 178, 218, 227, 234, 292, 310, 329, 345, 357, 363, 379, 476, 491, 576, 590, 633, 652], "ζ = 9/8*": [64, 77, 99, 117, 125, 150, 168, 178, 216, 225, 234, 301, 317, 336, 347, 350, 356, 370, 476, 482, 580, 584, 635, 663], "ζ = 3/2": [68, 69, 94, 111, 131, 153, 165, 170, 189, 229, 240, 289, 295, 333, 341, 347, 376, 401, 478, 554, 579, 582, 588, 629]}, "(ζ, ζ, 0)": {"ζ = 0": [0, 0, 0, 138, 138, 166, 170, 181, 221, 221, 232, 284, 317, 333, 343, 343, 363, 397, 478, 478, 577, 579, 639, 658], "ζ = 1/6*": [45, 68, 85, 116, 130, 159, 160, 183, 217, 222, 247, 281, 310, 317, 350, 352, 361, 394, 476, 483, 579, 582, 636, 654], "ζ = 1/4*": [65, 87, 100, 113, 128, 145, 155, 177, 222, 228, 245, 280, 305, 315, 346, 354, 370, 391, 475, 493, 581, 584, 634, 645], "ζ = 1/3*": [76, 86, 92, 127, 132, 137, 156, 163, 223, 231, 237, 281, 302, 321, 341, 352, 381, 388, 476, 511, 581, 585, 626, 632], "ζ = 1/2": [68, 69, 94, 111, 131, 153, 165, 170, 189, 229, 240, 289, 295, 333, 341, 347, 376, 401, 478, 554, 579, 582, 588, 629]}, "(0, 0, ζ)": {"ζ = 0": [0, 0, 0, 138, 138, 170, 170, 184, 221, 221, 221, 317, 325, 333, 343, 343, 363, 363, 478, 478, 579, 579, 639, 671], "ζ = 3/8*": [31, 31, 39, 135, 135, 171, 171, 177, 221, 221, 226, 313, 326, 335, 344, 344, 361, 361, 477, 477, 579, 579, 638, 671], "ζ = 3/4*": [58, 58, 74, 127, 127, 161, 173, 173, 221, 221, 234, 307, 328, 338, 346, 346, 358, 358, 476, 476, 581, 581, 637, 672], "ζ = 9/8*": [81, 81, 101, 115, 115, 147, 178, 178, 219, 219, 238, 302, 331, 339, 348, 348, 354, 354, 474, 474, 583, 583, 636, 673], "ζ = 3/2": [94, 94, 105, 105, 113, 138, 180, 180, 217, 217, 239, 300, 332, 340, 349, 349, 353, 353, 474, 474, 584, 584, 635, 673]}}, "density_of_states": {"bin_width_cm-1": 40, "percent_of_modes": [0, 6, 9, 11, 7, 11, 1, 9, 12, 8, 0, 5, 3, 1, 8, 6, 2]}, "mean_frequency_cm-1": 310, "mean_frequency_by_element_cm-1": {"Pd": 159, "Ge": 311, "F": 335}, "debye_temperature_of_the_mean_frequency_K": 594, "widest_gap_cm-1": 73, "branch_groups": [{"branches": 11, "range_cm-1": [0, 254], "kinetic_energy_percent": {"F": 64, "Pd": 24, "Ge": 12}}, {"branches": 7, "range_cm-1": [277, 401], "kinetic_energy_percent": {"F": 81, "Ge": 14}}, {"branches": 2, "range_cm-1": [474, 554], "kinetic_energy_percent": {"F": 99}}, {"branches": 4, "range_cm-1": [576, 673], "kinetic_energy_percent": {"F": 83, "Ge": 17}}], "zero_point_energy_meV_per_atom": 57.6, "vibrational_free_energy_meV_per_atom": {"50 K": 57, "100 K": 55, "200 K": 44, "298 K": 25, "600 K": -72, "1000 K": -257}, "vibrational_entropy_J_per_K_mol_atoms": {"50 K": 1.8, "100 K": 6.2, "200 K": 15.2, "298 K": 22.6, "600 K": 38.0, "1000 K": 50.3}, "isochoric_heat_capacity_J_per_K_mol_atoms": {"50 K": 3.8, "100 K": 9.3, "200 K": 16.7, "298 K": 20.2, "600 K": 23.5, "1000 K": 24.4}, "isochoric_specific_heat_at_298_K_J_per_g_K": 0.551, "mean_on_site_force_constant_N_per_m": {"Pd": 209, "Ge": 571, "F": 159}, "rms_displacement_along_one_axis_at_298_K_Å": {"Pd": 0.085, "Ge": 0.079, "F": 0.112}, "rms_displacement_along_one_axis_at_0_K_Å": {"Pd": 0.037, "Ge": 0.036, "F": 0.062}, "rms_displacement_by_axis_at_298_K_Å": {"Pd": {"c": 0.084, "perpendicular to c": 0.085}, "Ge": {"c": 0.076, "perpendicular to c": 0.08}, "F": {"c": 0.116, "perpendicular to c": 0.11}}}, "ground_state": {"method": "r²SCAN", "program": "dft", "energy_above_hull_meV_per_atom": 0, "magnetic_order": "antiferromagnetic"}, "notes_on_the_results": {"notes": ["The zone's boundary is listed only where a wave doubles the cell. The softest mode there has 46% of its kinetic energy on Pd, 29% on F and 24% on Ge.", "The forces are those of its calculated antiferromagnetic order at 0 K.", "The remaining notes are on the crystal's structure and ground state.", "Without a U, the gap in r²SCAN of a compound with moments on an open d shell can be several times too narrow."]}, "run_times": {"this_property": ["r²SCAN single point (16 atoms, 100 k-points, spin-polarised): 17 s on 4 vCPUs (AMD EPYC).", "r²SCAN single point, 42 runs (spin-polarised): from 10 s (16 atoms, 100 k-points) to 30 s (32 atoms, 50 k-points) on 16 vCPUs (AMD EPYC), summing to 12 min.", "PBEsol+U single point (16 atoms, 49 k-points, spin-polarised): 8 s on 4 vCPUs (AMD EPYC).", "PBEsol+U single point (16 atoms, 242 k-points, spin-polarised): 7 s on 16 vCPUs (AMD EPYC).", "PBEsol+U relaxation (16 atoms, 49 k-points, spin-polarised, 7 steps): 8 s on 16 vCPUs (AMD EPYC).", "PBEsol+U single point with band energies, 2 runs (16 atoms, 242 k-points, spin-polarised): 8 s (bands at 14 k-points) and 11 s (bands at 48 k-points) on 16 vCPUs (AMD EPYC).", "PBEsol+U DFPT permittivity and Born charges with their ground state (16 atoms, 81 k-points, further k-points of its own for the field's response, spin-polarised): 19 s on 16 vCPUs (AMD EPYC).", "phonopy, phonon spectrum and thermal properties from given force constants (8 atoms): 5 s on 4 vCPUs (Intel Xeon).", "phonopy, phonon density of states from given force constants (8 atoms): 3 s on 4 vCPUs (Intel Xeon).", "phonopy, phonon dispersion from given force constants (8 atoms): 2 s on 4 vCPUs (Intel Xeon).", "Together these used 3.6 vCPU-hours."]}}